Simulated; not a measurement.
{"formula": "Ce3ReN6", "space_group": "Cmc2_1", "property": "electric field gradients and quadrupole couplings", "method": {"name": "r²SCAN", "program": "dft", "known_error": "In our tests on 74 crystals, none a known magnet or with a U, 83 quadrupole couplings lay typically 10% from the measured ones, but small ones can be far off, and in four salts with nearly degenerate d orbitals Fe's Mössbauer splittings were mostly 1.6 to 3 times too large."}, "notes": ["The gradients are for atoms at rest. Vzz is the tensor's principal value of largest size. A coupling is the size of eQVzz/h, for the isotope's tabulated quadrupole moment Q (Stone, IAEA, INDC(NDS)-0833, 2021). A site's number counts its element's sites in the structure's order. The gradients are calculated with harder PAW data than usual, which can change the gradients at elements other than Re by about a tenth.", "Spin–orbit coupling is left out, which can move the gradients at and beside Ce and Re. In our tests it moved some heavy elements' by next to nothing, and Bi's in Bi₂Se₃ by over half.", "The gradients are those of the magnetic state, whose order, uneven filling of the orbitals or slight distortion can give a site a gradient or an asymmetry that the structure's symmetry forbids. Where it makes a site's atoms differ, the largest is given. An NQR line leaves out the hyperfine field of that order, which would split it.", "The remaining notes are on the crystal's structure and ground state.", "r²SCAN leaves the 4f electron of trivalent Ce at the Fermi level, which can make an insulator a metal. A partly filled 4f shell has several states in r²SCAN, and a calculation can end in one that is up to 0.1 eV per atom above the lowest.", "r²SCAN can give a metal moments that are too large, or that the real one lacks, and can choose the wrong order."], "caution": "Some of these results are doubtful; see the notes after them.", "values": {"sites": {"Ce1": {"Vzz_1e21_V_per_m2": null}, "Ce2": {"Vzz_1e21_V_per_m2": null}, "Re": {"Vzz_1e21_V_per_m2": -28.2, "asymmetry": 0.17, "Vzz_axis": "along c (towards a neighbouring N)", "isotope": "187Re", "quadrupole_coupling_size_MHz": 1324, "highest_NQR_line_MHz": 395}, "N1": {"Vzz_1e21_V_per_m2": -1.22, "asymmetry": 0.1, "isotope": "14N", "quadrupole_coupling_size_MHz": 0.601, "highest_NQR_line_MHz": 0.466}, "N2": {"Vzz_1e21_V_per_m2": -1.56, "asymmetry": 0.33, "isotope": "14N", "quadrupole_coupling_size_MHz": 0.772, "highest_NQR_line_MHz": 0.642}, "N3": {"Vzz_1e21_V_per_m2": -1.52, "asymmetry": 0.55, "isotope": "14N", "quadrupole_coupling_size_MHz": 0.75, "highest_NQR_line_MHz": 0.666}, "N4": {"Vzz_1e21_V_per_m2": 0.69, "asymmetry": 0.7, "isotope": "14N", "quadrupole_coupling_size_MHz": 0.342, "highest_NQR_line_MHz": 0.316}}}, "structure": {"cell": {"a": 9.259, "b": 11.812, "c": 5.625}, "sites": [["Ce", "4a", 0, 0.0981, 0], ["Ce", "8b", 0.2011, 0.3985, 0.0232], ["Re", "4a", 0, 0.304, 0.5731], ["N", "4a", 0, 0.2877, 0.2503], ["N", "4a", 0, 0.4486, 0.6796], ["N", "8b", 0.1522, 0.241, 0.7245], ["N", "8b", 0.1561, 0.0079, 0.2657]], "relaxed_in": "r²SCAN", "starting_structure": "a calculated one from the Alexandria database"}, "ground_state": {"method": "r²SCAN", "program": "dft", "energy_above_hull_meV_per_atom": 0, "magnetic_order": "ferromagnetic", "kind_of_order_is_decided_in_this_method": false}, "notes_on_the_results": {"notes": ["In 10²¹ V/m², Vzz comes out as −4.58 (asymmetry 0.96) at Ce1 and −12.0 (asymmetry 0.88) at Ce2. That isn't given as a value, since the f shell may be partly filled, and this calculation can't be relied on for which of its orbitals are filled.", "By Löwdin's projections, Re's d orbitals hold 5.04 electrons, and dxy + dx²−y² − (dxz + dyz)/2 − dz² is −0.02, with z along the axis of Vzz. These counts move charge from anions to cations, so they compare only between sites with like neighbours, and to about 0.03 electron. A positive imbalance makes Vzz more positive, but uneven p orbitals, which aren't counted, often outweigh it.", "At N1, N2, N3 and N4, a coarser mesh of k-points may change the gradient by up to a quarter, or by 0.04 × 10²¹ V/m² where it is small.", "Where the asymmetry is near 1, Vzz's sign and axis say little.", "The remaining notes are on the crystal's structure and ground state.", "The magnetic order is undecided, since the lowest states are too close to rank with confidence.", "Spin–orbit coupling takes the ground state's density of states at the Fermi level from 0.65 to 0.87 per eV per atom. So large a change may come from a sharp peak, and is then unreliable."]}, "run_times": {"this_property": ["r²SCAN single point with electric field gradients, 2 runs (20 atoms, spin-polarised, 800 eV cutoff): 8.0 min (288 k-points) and 22 min (588 k-points) on 16 vCPUs (AMD EPYC).", "r²SCAN single point (20 atoms, 288 k-points, spin-polarised): 3.2 min on 16 vCPUs (AMD EPYC).", "Together these used 8.9 vCPU-hours."]}}